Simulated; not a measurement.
{"formula": "EuPdTl2", "space_group": "Cmcm", "property": "phonon-limited electrical resistivity", "method": {"name": "Harmonic phonons and their coupling to each spin's electrons by linear response in PBEsol, without spin–orbit coupling, and then the Boltzmann equation with the spins held in the ground state's order, whose result our own script scales to the converged plasma energies", "program": "dft", "known_error": "It leaves out magnons and disorder of the spins, and in our tests it gave 0.24 to 0.79 times the measured resistivities of seven magnets that are ordered at 300 K, and Fe's current a polarisation of 21%, against 77% measured in a film (arXiv:2412.20531), but no crystal in those tests has f electrons among its bands."}, "notes": ["The mesh of phonons stands for a supercell 13 Å wide.", "The resistivity that is given without an axis is the inverse of the conductivity's mean over directions, any mean free path is a mean too, and each plasma energy a root mean square.", "Magnons and disorder of the spins are left out. They add to the resistivity and mix the two spins' currents, the more so the nearer the ordering temperature is, which isn't calculated here. PBEsol treats the f electrons of Eu as ordinary band electrons, which is wrong where they are nearly localised. Spin–orbit coupling, which mixes the spins, is left out too, and may matter with Tl.", "A magnet's phonons are interpolated plainly, with no correction from the mesh for the Fermi surface, which can put λ a fifth or more off.", "These numbers are for spins that are held in order, which can itself make directions differ. If the real crystal orders only below 300 K, or not at all, then at 300 K its current isn't polarised, and any disordered moments may scatter more than the phonons do.", "It's in PBEsol since we don't run r²SCAN's linear response on magnets.", "The remaining notes are on the crystal's structure and ground state.", "r²SCAN puts Eu's filled 4f levels too high, which narrows the gap of a compound of divalent Eu or closes it, and its volume can be 5% too small.", "r²SCAN can choose the wrong magnetic order in a metal."], "caution": "Some of these results are doubtful; see the notes after them.", "structure": {"cell": {"a": 4.473, "b": 10.915, "c": 8.168}, "sites": [["Eu", "4c", 0, 0.0676, 0.25], ["Pd", "4c", 0, 0.7834, 0.25], ["Tl", "8f", 0, 0.3562, 0.0497]], "relaxed_in": "r²SCAN", "starting_structure": "a measured one from the Crystallography Open Database"}, "values": {"resistivity_300K_microohm_cm": 26, "resistivity_by_axis_300K_microohm_cm": {"a": 25, "c": 28}, "current_weighted_mean_free_path_300K_nm": 6.6, "currents_spin_polarisation_towards_the_majority_percent": -7, "largest_size_of_that_polarisation_along_any_direction_percent": 14, "carriers_by_spin": {"majority": {"plasma_energy_eV": 2.5, "states_at_fermi_level_per_eV_per_atom": 0.43, "electron_phonon_coupling_lambda": 0.28, "transport_electron_phonon_coupling": 0.31}, "minority": {"plasma_energy_eV": 3.2, "states_at_fermi_level_per_eV_per_atom": 0.22, "electron_phonon_coupling_lambda": 0.43, "transport_electron_phonon_coupling": 0.43}}}, "ground_state": {"method": "r²SCAN", "program": "dft", "energy_above_hull_meV_per_atom": 0, "magnetic_order": "ferromagnetic", "kind_of_order_is_decided_in_this_method": false}, "notes_on_the_results": {"notes": ["The values aren't for the structure given, but for the one to which it relaxes again in PBEsol, where its volume is 4.1% smaller. The moments within its atoms' spheres are 2% below the ground state's, and its net moment is 6.97 μB per formula unit, against the ground state's 7.12.", "The current is shared between the spins by Ziman's formula, as if only phonons scattered, and no collision flipped a spin. Its polarisation is then −7% in the mean over directions, and runs from −14% to +4% with the direction.", "Any mean free path isn't scaled to the converged plasma energies, and its convergence wasn't checked. With an eighth of the points on the mesh for the Fermi surface, the resistivity differs by up to 2%. For any spin that carries much of the current, the full mesh's density of states is within 3% of the converged one. The phonons' own mesh wasn't refined. At q = (0, 0, 0.5), q = (0, 1, 0.5) and q = (0.5, 0.5, 0) in the reciprocal axes of the cell that is given, where a distortion would double the primitive cell, the phonons are merely interpolated, so an instability there could be missed.", "The remaining notes are on the crystal's structure and ground state.", "The magnetic order is undecided, since the lowest states are too close to rank with confidence."]}, "run_times": {"this_property": ["PBEsol single point, 2 runs (8 atoms, spin-polarised): 10 s (75 k-points) and 39 s (480 k-points) on 4 vCPUs (AMD EPYC).", "PBEsol relaxation (8 atoms, 240 k-points, spin-polarised, 7 steps): 18 s on 16 vCPUs (AMD EPYC).", "PBEsol DFPT electron–phonon coupling with its ground state and Boltzmann resistivity (8 atoms, 96 k-points, 12-point q-mesh, 2,592-point fine k- and q-mesh, spin-polarised): 18 min on 60 vCPUs (AMD EPYC).", "Together these used 19 vCPU-hours."]}}